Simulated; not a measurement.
{"material": "amorphous Sb₅₈Se₄₂", "family": "infrared chalcogenide glasses", "design": {"base": "Se", "second": "Sb", "second_percent": 58, "third": null, "third_percent": 0, "fourth": null, "fourth_percent": 0}, "nominal_atomic_percent": {"Sb": 58.0, "Se": 42.0}, "method": "A learned potential (a NEP) cooled 6 melts of about 100 atoms (starting temperature 1200 K) at 0.7 to 2.1 K/ps, under 0.3 GPa, and another, PET-MAD, annealed them. r²SCAN+rVV10 then relaxed each glass's atoms and volume at 0 K. The melts were cooled under a load, which was chosen to bring six trial glasses near their measured densities. So fast a quench leaves more disorder than a real glass has, and the composition may really crystallise or unmix. The cells were relaxed in r²SCAN+rVV10 at one k-point, without spin, first by VASP and then more tightly by our DFT code, which moved a cell's atoms by up to 0.32 Å. The density, the neighbours, the spectrum and HSE06's levels are our DFT code's, of the cells as it left them. The moduli, the formation energy and any dielectric constant are VASP's, of the cells as VASP had left them. A cell counts as relaxed if no force is over 0.15 eV/Å. A learned potential proposes how the ions follow a strain or a field, and directions in which it slides are pinned. That can leave one cell's modulus a fifth too high. The moduli are Voigt's averages, an upper bound. Neighbours are counted within 0.4 Å of the sum of their covalent radii but not across four-membered rings, and their means are over the atoms. The mean bond length averages each kind of bond's median. The formation energy is from the elements' crystals and molecules, whose runs had their own cutoff and k-meshes, with no correction. The electrons' responses are plain r²SCAN's. The spectrum is our DFT code's, of independent electrons on a 2×2×2 mesh, with the empty bands raised by HSE06's shift. Tauc's line is fitted where α is 100,000 to 400,000 per cm. The index is at 1550 nm, from that spectrum alone. The index leaves out the defects' absorption, below the Tauc gap or under 0.25 eV in r²SCAN. A nearly gapless cell's index can be a fifth from the others'. In plain r²SCAN the mean gap of the cells is 0.50 eV at Γ, but 0.27 eV on the spectrum's mesh, so a gap at Γ can overstate a cell's band gap.", "check_against_measurements": {"summary": "Against measurements on chalcogenide films and glasses, this method's mean error, and its root-mean-square error in a change, were: density 3% low and 4% (32 cases, and 1 with no value); Young's modulus 14% low and 20% (32 cases); index 7% high and 11% (18 cases); dielectric constant κ 4% high and 24% (8 cases, and 2 with no value); Tauc gap 22% low and 29% (27 cases). Over amorphous materials of all sorts, they were 1% high and 2% for 50 bond lengths, and 1% high and 13% for 53 coordination numbers. Between like materials the Tauc gap did no better than predicting no change. There were too few cases to judge dielectric constant κ. No formation energy or thermal conductivity was compared. The check didn't have our DFT code's relaxation, spectra and levels, so the errors with those are untested.", "properties": {"density": {"bar": "met", "least_change_taken_as_resolved": "10%"}, "Young's modulus": {"bar": "missed, with an error in a change of 20%, against a bar of 13% and 44% for predicting no change", "least_change_taken_as_resolved": "22%"}, "refractive index": {"bar": "missed, with an error in a change of 11%, against a bar of 3.5% and 22% for predicting no change", "least_change_taken_as_resolved": "13%"}, "mean bond length": {"bar": "missed, with an error in a change of 2.7% among films, against a bar of 2% and 22% for predicting no change", "least_change_taken_as_resolved": "4%"}, "mean coordination number": {"bar": "missed, with an error in a change of 13% (15% among films), against a bar of 10% and 69% for predicting no change", "least_change_taken_as_resolved": "17%"}}, "failed": {"Tauc gap, between like materials": "an error in a change of 29%, against a bar of 9% and 24% for predicting no change"}}, "density_g_per_cm3": {"mean": 5.611, "standard_error": 0.038, "cells": 6}, "youngs_modulus_gpa": null, "refractive_index": null, "tauc_gap_ev": {"mean": 0.591, "standard_error": 0.07, "cells": 6}, "mean_coordination": {"mean": 2.73, "standard_error": 0.018, "cells": 6}, "mean_bond_length_angstrom": {"mean": 2.738, "standard_error": 0.004, "cells": 6}, "formation_energy_ev_per_atom": {"mean": -0.079, "standard_error": 0.002, "cells": 6}, "reuss_lower_bound_on_youngs_modulus_gpa": null, "neighbours": {"Sb": {"Sb": {"number": 1.644, "median_distance_angstrom": 2.914}, "Se": {"number": 1.532, "median_distance_angstrom": 2.644}}, "Se": {"Sb": {"number": 2.115, "median_distance_angstrom": 2.644}}}, "spectrum": {"note": "Near and below the gap it includes the defect states that so fast a quench leaves. There one cell's transition can dominate, and so coarse a mesh can exaggerate it. Points that those lowest transitions dominate are left out.", "photon_energy_ev": [0.1, 1.1, 1.6, 2.1, 2.6, 3.1, 3.6], "epsilon_2": [0.0, 7.531, 11.704, 15.584, 18.107, 18.158, 16.699]}, "each_cells_hse06_gap_between_levels_at_gamma_ev": [0.691, 0.868, 0.432, 0.692, 0.852, 0.604], "hse06_shift_of_the_spectrum_ev": 0.253, "each_cells_refractive_index": [null, 4.513, 4.83, 4.387, 4.153, 4.215], "notes_on_the_results": {"why_null": "Values of refractive_index and each_cells_refractive_index that aren't known to be sound are left out. Values of youngs_modulus_gpa and reuss_lower_bound_on_youngs_modulus_gpa that aren't known to be sound are left out.", "remarks": ["1 of the 6 melts showed Bragg peaks at first, and ended amorphous only when cooled again, faster.", "Cell 1 gave no response to a field. As VASP had left it, its gap in r²SCAN is under 0.25 eV on the spectrum's finer mesh, which is too narrow for a finite field, and its response is left out.", "Cell 3 gave no response to a field. As VASP had left it, its gap in r²SCAN is under 0.25 eV, which is too narrow for a finite field.", "Cell 4 gave no response to a field. The electrons didn't reach self-consistency.", "HSE06's highest filled and lowest empty levels at Γ may be a defect's.", "HSE06's shift is how much further apart it puts the six levels on each side of the gap, on average, than r²SCAN does.", "Tauc's line is fitted to the cells' mean r²SCAN spectrum of independent electrons, raised by HSE06's shift, where α is 100,000 to 400,000 cm⁻¹.", "The cells that have a spectrum have a mean density of 5.611 g/cm³."]}, "run_times": ["melt and quench on a learned NEP in LAMMPS, and an anneal on PET-MAD-S 1.6, 6 runs (100 atoms): 1,159 to 1,440 s each on 4 vCPUs (AMD EPYC).", "r²SCAN+rVV10 relaxation in our DFT code, 6 runs (100 atoms): 71 to 206 s each on 8 vCPUs (AMD EPYC, Intel Xeon).", "r²SCAN optical spectrum and HSE06 levels in our DFT code, 6 runs (100 atoms): 118 to 335 s each on 16 vCPUs (AMD EPYC, Intel Xeon)."]}